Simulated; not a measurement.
{"formula": "YbMgSn", "space_group": "P-62m", "property": "phonon-limited electrical resistivity", "method": {"name": "An attempt at harmonic phonons and their coupling to the electrons by linear response in r²SCAN, without spin–orbit coupling, and then at the Boltzmann equation, whose result our own script scales to the converged plasma energy", "program": "dft", "known_error": "In our tests it gave 0.35 to 1.6 times the measured resistivities of 37 compounds, and typically 0.85 times, but no crystal in those tests has f electrons among its bands. Those runs had passed the checks that this one failed."}, "notes": ["The DFT code relaxed the crystal again in r²SCAN, where its volume is the same. Linear response gave its harmonic phonons and their coupling to the electrons, on a mesh that stands for a supercell 14 Å wide. The electrons' smearing of 0.4 eV, with which the phonons were calculated, can hide a weak charge-density wave. For the sums over the Fermi surface, the phonons and their coupling were interpolated onto a much denser mesh.", "r²SCAN treats the f electrons of Yb as ordinary band electrons, which is wrong where they are nearly localised. Their repulsion, which is left out, makes them heavier and scatters the carriers, so the real resistivity may be several times higher. Spin–orbit coupling is left out, which may matter with Yb.", "The remaining notes are on the crystal's structure and ground state.", "r²SCAN binds trivalent Yb too weakly, by about 0.6 eV for each Yb atom beyond its usual error, and divalent YbCl₂ by 0.4, in our tests against measurement. It also puts Yb's filled 4f levels too high, which narrows the gap of a compound of divalent Yb or closes it."], "caution": "Some of these results are doubtful; see the notes after them.", "values": {"resistivity_300K_microohm_cm": null}, "structure": {"cell": {"a": 7.587, "c": 4.664}, "sites": [["Yb", "3f", 0.4259, 0, 0], ["Mg", "3g", 0.754, 0, 0.5], ["Sn", "1a", 0, 0, 0], ["Sn", "2d", "1/3", "2/3", 0.5]], "relaxed_in": "r²SCAN", "starting_structure": "a calculated one from the Materials Project"}, "ground_state": {"method": "r²SCAN", "program": "dft", "energy_above_hull_meV_per_atom": 0, "magnetic_order": "none"}, "notes_on_the_results": {"notes": ["No value is given. It is a semimetal or a poor metal, with a plasma energy of 0.8 eV in r²SCAN, whose few carriers depend too much on the functional and the mesh.", "Its Fermi surface has features that are too fine for the mesh. The run's numbers follow all the same. They may be far off.", "By the Boltzmann equation, phonons give a perfect crystal 39.1 μΩ cm at 300 K, as the inverse of its mean conductivity. It is 69.4 in the plane of a and b, and 20.9 along c.", "Carriers, in r²SCAN: a plasma energy of 0.79 eV, 0.09 states per eV per atom at the Fermi level, and a root mean square speed of 0.27 × 10⁶ m/s. The plasma energy is a root mean square over directions. It is 0.700 in the plane of a and b, and 0.938 along c. The density of states is averaged over much less than 0.1 eV, and a mean over that range differs from it.", "Scattering: λ = 0.02, and λ_tr = 0.03 with each collision counted by how much it turns the current. Half of λ_tr comes from phonons under 11.2 meV. The lifetime, by Drude's formula, is 202 fs.", "In μΩ cm, the resistivity is 1207 λ_tr over the square of the plasma energy in eV, times 0.98 for how fully 300 K excites the phonons, and times 0.61 for the rest: the current favours the states that scatter least, and the bands change within kT of the Fermi level. With only the temperature and the phonons' excitation changed, as in Ziman's formula, it rises by 0.350% per K at 300 K, and falls to 7.56 μΩ cm at 77 K, where that formula errs high. Half of the resistivity at 77 K comes from phonons under 10.9 meV.", "The mean free path, weighted by the current, is 43.6 nm. A square wire 8 nm wide along c, the best of three directions at right angles, would have 62.9 μΩ cm, if its walls scatter every electron diffusely. That isn't converged, so it isn't among the values.", "By Drude's formula, the resistivity is scaled from the plasma energy on the Fermi surface's mesh to the converged one. The mean free path isn't scaled, and its change with the mesh isn't given. With an eighth of the points on the mesh for the Fermi surface, the resistivity comes out 38% higher, and changes by up to 59% along single directions, and the wire's differs by 42%. That is usually mostly the coarser mesh's own error, and no error bar. The full mesh's density of states is within 3% of the converged one. The phonons' own mesh wasn't refined. At q = (0, 0, 0.5) and q = (0.5, 0, 0.5) in the reciprocal axes of the cell that is given, where a distortion would double the primitive cell, the phonons are merely interpolated, so an instability there could be missed. The usual correction of the interpolated phonons, from a finer mesh of k-points, couldn't be had, so they are interpolated plainly, which can put λ a fifth or more off.", "The remaining notes are on the crystal's structure and ground state.", "Learned potentials relaxed some other structures of this formula and put them higher, and DFT didn't calculate them, so one may still be lower.", "The ground state's bands, in r²SCAN, touch or overlap only slightly, and that functional can close a real gap.", "Spin–orbit coupling takes the ground state's density of states at the Fermi level from 0.16 to 2.01 per eV per atom. So large a change may come from a sharp peak, and is then unreliable."]}, "run_times": {"this_property": ["r²SCAN single point, 2 runs (9 atoms): 6 s (45 k-points) and 26 s (539 k-points) on 4 vCPUs (AMD EPYC).", "r²SCAN relaxation (9 atoms, 200 k-points, 2 steps): 14 s on 4 vCPUs (AMD EPYC).", "r²SCAN DFPT electron–phonon coupling with its ground state, Boltzmann resistivity and Eliashberg equations (9 atoms, 96 k-points, 12-point q-mesh, 2,592-point fine k- and q-mesh): 2.1 h on 60 vCPUs (Intel Xeon).", "Together these used 125 vCPU-hours."]}}